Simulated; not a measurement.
{"formula": "C21H15F2NO", "space_group": "P2_1", "property": "refractive index and optical absorption", "method": {"name": "r²SCAN+rVV10 by independent particles, moved to HSE06's gap, without excitons, local fields, phonons or spin–orbit coupling", "program": "dft", "known_error": "In our tests on three crystals of molecules or rare-gas atoms the refractive index was 6 to 9% too high, partly because their relaxed cells are denser than the measured ones."}, "notes": ["Local fields, which are strong in a molecule or a molecular ion, would lower the index most along its bonds, and can halve the birefringence, though they hardly changed a carbonate's.", "The onsets rest on HSE06's gap, which is too narrow in such crystals, and leave out excitons, which lower a real edge and so take back much of that error, or reverse it. In our two tests, that gap lay 0.3 and 0.4 eV above the measured edge of absorption.", "Coordinates of k are in the reciprocal axes of the conventional cell.", "The remaining notes are on the crystal's structure and ground state.", "In a crystal of molecules, the gap in r²SCAN+rVV10 was typically 35 to 45% narrower than by G₀W₀ in our tests."], "caution": "The crystal's structure or ground state is in some doubt; see the notes after the results.", "structure": {"cell": {"a": 5.387, "b": 8.939, "c": 15.803, "beta": 94.17}, "sites": [["C", "2a", 0.0028, 0, 0.0049], ["C", "2a", 0.0155, 0.8391, 0.6297], ["C", "2a", 0.039, 0.9411, 0.5631], ["C", "2a", 0.0322, 0.1763, 0.8589], ["C", "2a", 0.0513, 0.2718, 0.7902], ["C", "2a", 0.1558, 0.2553, 0.2391], ["C", "2a", 0.1581, 0.3604, 0.3063], ["C", "2a", 0.1419, 0.6084, 0.7043], ["C", "2a", 0.1666, 0.7088, 0.6338], ["C", "2a", 0.2044, 0.9155, 0.5023], ["C", "2a", 0.2194, 0.1768, 0.9247], ["C", "2a", 0.2563, 0.3652, 0.7859], ["C", "2a", 0.3226, 0.2716, 0.1752], ["C", "2a", 0.2833, 0.4604, 0.7092], ["C", "2a", 0.3339, 0.4768, 0.3083], ["C", "2a", 0.3334, 0.685, 0.5705], ["C", "2a", 0.3538, 0.7871, 0.506], ["C", "2a", 0.4226, 0.2732, 0.9216], ["C", "2a", 0.4411, 0.3661, 0.8523], ["C", "2a", 0.4931, 0.3865, 0.1789], ["C", "2a", 0.4998, 0.489, 0.2462], ["H", "2a", 0.0169, 0.4104, 0.0423], ["H", "2a", 0.0276, 0.9535, 0.0685], ["H", "2a", 0.0942, 0.7711, 0.2609], ["H", "2a", 0.0738, 0.5413, 0.441], ["H", "2a", 0.1267, 0.6024, 0.1401], ["H", "2a", 0.1654, 0.5688, 0.9999], ["H", "2a", 0.2144, 0.9943, 0.4506], ["H", "2a", 0.315, 0.1905, 0.1241], ["H", "2a", 0.3443, 0.5565, 0.3601], ["H", "2a", 0.3633, 0.0778, 0.7502], ["H", "2a", 0.3988, 0.9386, 0.1509], ["H", "2a", 0.3757, 0.8972, 0.8696], ["H", "2a", 0.4461, 0.5852, 0.5723], ["H", "2a", 0.4858, 0.7683, 0.4584], ["H", "2a", 0.4355, 0.7737, 0.0261], ["O", "2a", 0.2195, 0.0878, 0.9942], ["N", "2a", -0.0036, 0.6319, 0.7649], ["F", "2a", 0.2041, 0.3788, 0.6374], ["F", "2a", 0.4672, 0.9862, 0.299]], "relaxed_in": "r²SCAN+rVV10", "starting_structure": "a measured one from the Crystallography Open Database"}, "values": {"refractive_index_at_long_wavelengths": 1.83, "electronic_permittivity": 3.36, "refractive_index_at_589_nm": 1.9, "refractive_index_at_589_nm_by_polarisation": {"at 41° from a": 1.75, "along b": 1.85, "at 37° from c": 2.1}, "birefringence_at_long_wavelengths": 0.29, "birefringence_at_589_nm": 0.353, "abbe_number": 15, "onset_of_direct_absorption_at_1_per_μm_eV": 3.97, "onset_above_band_gap_eV": 0.04, "onset_of_direct_absorption_at_10_per_μm_eV": 4.1, "direct_absorption_at_589_nm_per_μm": 0, "efficiency_of_an_ideal_solar_cell_0.5_μm_thick_by_direct_absorption_percent": 0.0}, "ground_state": {"method": "r²SCAN+rVV10", "program": "dft", "energy_above_hull_meV_per_atom": 235, "magnetic_order": "none"}, "notes_on_the_results": {"notes": ["Every transition is moved up by 0.82 eV, which makes the least direct gap 3.93 eV, as in HSE06. That is also its band gap.", "The transition across r²SCAN+rVV10's least direct gap, at the zone-boundary point k = (0, 0, 0.5), is weak: its Kane energy 2|p|²/m is 0.08 eV, as a mean over polarisations. That is summed over the 2 transitions within about 0.03 eV of the lowest. The first transition at that point whose mean Kane energy is 1 eV or more lies 0.50 eV higher.", "Some polarisation reaches 1 per μm at 3.94 eV, and at 4.09 eV all of them do, a spread of 0.15 eV. The first polarisation lies at 14° from c and the last at 43° from a, 66° apart.", "Up to 11 eV, the mean ε₂, smoothed by 0.1 eV, has 5 peaks, of which the lowest in energy and the most prominent are 5.1 at 4.3 eV, 5.6 at 4.8 eV, 3.8 at 5.6 eV and 2.7 at 6.2 eV.", "The remaining notes are on the crystal's structure and ground state.", "The crystal's relaxation moved far from the starting structure.", "Its volume ends 8% smaller than in the measured structure from which it began. The calculation leaves out thermal and zero-point expansion."]}, "run_times": {"this_property": ["HSE06 single point with band energies (80 atoms, 8 k-points, bands at 4 k-points): 51 s on 32 vCPUs (Intel Xeon).", "r²SCAN+rVV10 single point with independent-particle optics (80 atoms, 24 k-points, 311 bands, k·p interpolation between the k-points): 69 s on 16 vCPUs (AMD EPYC).", "r²SCAN+rVV10 single point with independent-particle optics (80 atoms, 24 k-points, 1 k-point for the optics, 110 empty bands): 64 s on 16 vCPUs (Intel Xeon).", "Together these used 63 vCPU-minutes."]}}